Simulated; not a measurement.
{"formula": "LiCa2FeN2", "space_group": "P4_2/mnm", "property": "Bader charges", "method": {"name": "r²SCAN, with Bader's analysis of the density", "program": "our DFT code", "known_error": "In our tests on over 100 crystals, our DFT code's and VASP's mean charges of an element differed by 0.01 e in the median, and by about 0.3 e at most, in perchlorates, where our DFT code's match a calculation with all the electrons."}, "notes": ["A Bader charge is not an oxidation state: in a salt it's usually smaller, and in an alloy it also counts how the atoms share the space.", "Our own script averages the atoms' charges, and gives any maximum of the density on a bond between two like atoms of a non-metal or metalloid to those atoms.", "The remaining notes are on the crystal's structure and ground state.", "r²SCAN can choose the wrong magnetic order, or give one to a crystal that really has none.", "r²SCAN puts the magnetic metals Cr, Fe and Co too low in energy beside many of their compounds, so this crystal's energy above the hull may be too high."], "caution": "The crystal's structure or ground state is in some doubt; see the notes after the results.", "structure": {"cell": {"a": 5.314, "c": 6.671}, "sites": [["Li", "2a", 0, 0, 0], ["Ca", "4d", 0, 0.5, 0.25], ["Fe", "2b", 0, 0, 0.5], ["N", "4f", 0.258, 0.258, 0]], "relaxed_in": "r²SCAN", "starting_structure": "a calculated one from the Materials Project"}, "values": {"mean_charges_e": {"Li": 0.86, "Ca": 1.42, "Fe": 0.12, "N": -1.91}, "mean_basin_volumes_Å3": {"Li": 3.7, "Ca": 13.6, "Fe": 23.9, "N": 19.7}}, "ground_state": {"method": "r²SCAN", "program": "our DFT code", "energy_above_hull_meV_per_atom": 1, "magnetic_order": "antiferromagnetic"}, "notes_on_the_results": {"notes": ["The remaining notes are on the crystal's structure and ground state.", "Without a U, the gap in r²SCAN of a compound with moments on an open d shell can be several times too narrow."]}, "run_times": {"this_property": ["Our DFT code, r²SCAN single point with Bader charges (24 atoms, 100 k-points, spin-polarised): 31 s on 16 vCPUs (Intel Xeon)."]}}